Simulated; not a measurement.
{"formula": "PbCrSeO6", "space_group": "C2", "property": "band gap", "method": {"name": "HSE06, without phonons or spin–orbit coupling, but for the values that name the coupling", "program": "dft", "known_error": "In our tests on 44 magnetic insulators of 3d metals, HSE06 missed the measured gap, mostly an edge of absorption, by 0.7 eV on average, and was usually too wide."}, "notes": ["Whether the gap is direct is judged in the zone of the magnetic cell, which is twice as large as the crystal's primitive cell and folds its bands.", "That is with the moments along c, and is only an estimate, since a magnet's band edges may be other states in the two methods.", "The remaining notes are on the crystal's structure and ground state.", "r²SCAN can choose the wrong magnetic order, or give one to a crystal that really has none."], "values": {"band_gap_eV": 1.96, "gap_type": "indirect", "least_direct_gap_eV": 2.02, "band_gap_with_spin_orbit_eV": 1.94}, "structure": {"cell": {"a": 5.035, "b": 8.472, "c": 5.406, "beta": 91.53}, "sites": [["Pb", "2a", 0, 0, 0], ["Cr", "2b", 0, 0.6693, 0.5], ["Se", "2b", 0, 0.3261, 0.5], ["O", "4c", 0.1163, 0.4855, 0.6903], ["O", "4c", 0.1814, 0.1879, 0.6915], ["O", "4c", 0.2065, 0.7992, 0.6948]], "relaxed_in": "r²SCAN", "starting_structure": "a calculated one from the Alexandria database"}, "ground_state": {"method": "r²SCAN", "program": "dft", "energy_above_hull_meV_per_atom": 111, "band_gap_eV": 0.79, "band_gap_with_spin_orbit_eV": 0.76, "magnetic_order": "antiferromagnetic"}, "notes_on_the_results": {"notes": ["The gap with spin–orbit coupling is HSE06's, less the 0.02 eV that the coupling takes from the gap in r²SCAN on this structure."]}, "run_times": {"this_property": ["HSE06 single point with band energies (18 atoms, 32 k-points, bands at 9 k-points, spin-polarised): 54 s on 16 vCPUs (AMD EPYC)."]}}